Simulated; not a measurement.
{"formula": "Sr2Cu2Al", "space_group": "R-3m", "property": "one free layer's structure and bands, and the energy to peel it off the crystal", "method": {"name": "r²SCAN+rVV10", "program": "dft", "known_error": "In our tests its exfoliation energies lay within the wide scatter of measurements for three crystals and 35% under the one measurement for a fourth, and of gapless layers only graphene has been compared, whose work function it put 0.3 eV too low."}, "notes": ["The layer's values leave out spin–orbit coupling.", "The layer was relaxed with about 14 Å of vacuum between its images, keeping its symmetry, and wasn't tested for distortions or unstable vibrations. Its cell is converged to about 0.3% by its stress, with any steps made between relaxations in fixed cells.", "The space group and the ground state are the bulk crystal's, as are the sizes of the errors in the later notes, though their warnings about the method hold for the layer too."], "caution": "Some of these results are doubtful; see the notes after them.", "structure": {"free_layer": {"layer_group_in_its_standard_setting": "p-3m1", "cell": {"a": 4.278, "b": 4.278, "gamma": 120.0}, "columns": ["element", "x", "y", "height_Å"], "atoms": [["Sr", 0.6667, 0.3333, -2.509], ["Sr", 0.3333, 0.6667, 2.509], ["Cu", 0.3333, 0.6667, -0.42], ["Cu", 0.6667, 0.3333, 0.42], ["Al", 0.0, 0.0, 0.0]], "relaxed_in": "r²SCAN+rVV10"}, "bulk_crystal": {"cell": {"a": 4.247, "c": 27.587}, "sites": [["Sr", "6c", 0, 0, 0.4267], ["Cu", "6c", 0, 0, 0.319], ["Al", "3a", 0, 0, 0]], "relaxed_in": "r²SCAN+rVV10", "starting_structure": "a calculated one from the Alexandria database"}}, "values": {"exfoliation_energy_meV_per_Å2": 40.0, "exfoliation_energy_meV_per_atom": 125, "exfoliation_energy_from_a_better_stacking_meV_per_Å2": 49.9, "layer_band_gap_eV": 0.0, "layer_states_at_fermi_level_per_eV_per_atom": 0.58, "layer_work_function_eV": 3.0, "layer_magnetic_order": "none", "layer_thickness_between_outermost_nuclei_Å": 5.02, "layer_strain_when_freed_percent": 0.7, "layer_spacing_in_the_crystal_Å": 9.2, "shortest_contact_between_layers_Å": 4.04}, "ground_state": {"method": "r²SCAN+rVV10", "program": "dft", "energy_above_hull_meV_per_atom": 25, "magnetic_order": "none"}, "notes_on_the_results": {"notes": ["Those differ slightly, which adds to the error of any difference between the runs, and can by itself fail a check.", "By an estimate from runs of rigid layers, the crystal would gain 9.9 meV/Å² by sliding its layers to another stacking.", "The shortest contact between the crystal's layers is Sr–Sr, which may be partly a chemical bond, unlike those in the van der Waals crystals of our tests."]}, "run_times": {"this_property": ["r²SCAN+rVV10 single point, 4 runs (5 atoms, 1,352 k-points): 16 to 46 s each on 4 vCPUs (AMD EPYC), summing to 2.3 min.", "r²SCAN+rVV10 single point, 9 runs (5 atoms, 1,352 k-points): 15 to 23 s each on 16 vCPUs (AMD EPYC), summing to 3.0 min.", "r²SCAN+rVV10 single point, 4 runs (5 atoms, 169 k-points, cell with vacuum): from 15 s to 61 s (spin-polarised) on 4 vCPUs (AMD EPYC), summing to 3.1 min.", "r²SCAN+rVV10 relaxation in a fixed cell, 3 runs (5 atoms, 169 k-points, spin-polarised, cell with vacuum): from 41 s (3 steps) to 63 s (6 steps) on 16 vCPUs (AMD EPYC), summing to 2.5 min.", "r²SCAN+rVV10 single point with band energies (5 atoms, 169 k-points, bands at 111 k-points, cell with vacuum): 13 s on 16 vCPUs (AMD EPYC).", "Together these used 1.9 vCPU-hours."]}}